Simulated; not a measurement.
{"formula": "BaHfSi3O9", "space_group": "P-6c2", "property": "band gap under pressure", "method": {"name": "r²SCAN, from cells of slightly less and more volume with the shape and atoms relaxed, at 0 K", "program": "dft", "known_error": "In our tests of r²SCAN on nine mostly stiff crystals without moments, the gap's dE/d ln V was on average 1.0 eV from the measured one and its dE/dP 7 meV per GPa, though a soft crystal's error per GPa can be many times that."}, "notes": ["The slopes leave out spin–orbit coupling, which can change them.", "The remaining notes are on the crystal's structure and ground state.", "The gap in r²SCAN is typically 20 to 30% too narrow, by our tests."], "values": {"gap_slope_with_pressure_meV_per_GPa": 48.5, "gap_slope_with_log_volume_eV": -5.43, "least_direct_gap_slope_with_log_volume_eV": -5.33, "hydrostatic_bulk_modulus_GPa": 112}, "structure": {"cell": {"a": 6.772, "c": 10.021}, "sites": [["Ba", "2a", 0, 0, 0], ["Hf", "2c", "1/3", "2/3", 0], ["Si", "6k", 0.4443, 0.0529, 0.25], ["O", "6k", 0.4202, 0.2827, 0.25], ["O", "12l", 0.0869, 0.4081, 0.1165]], "relaxed_in": "r²SCAN", "starting_structure": "a calculated one from the Materials Project"}, "ground_state": {"method": "r²SCAN", "program": "dft", "energy_above_hull_meV_per_atom": 0, "band_gap_eV": 5.34, "band_gap_with_spin_orbit_eV": 5.34, "magnetic_order": "none"}, "notes_on_the_results": {"notes": ["With 2% less and more volume (steps of 0.02 in ln V), and the shape and atoms relaxed, the pressure changes by +2.35 and −2.13 GPa, which is a bulk modulus of 112 GPa. Each 1% of volume changes a by 0.37% and c by 0.26%.", "The r²SCAN gap changes by +106 meV when squeezed and by −111 meV when stretched, so dE/d ln V is −5.43 eV and dE/dP is 48.5 meV per GPa.", "The least direct gap changes by +104 meV when squeezed and by −110 meV when stretched, so its dE/d ln V is −5.33 eV and its dE/dP is 47.6 meV per GPa."]}, "run_times": {"this_property": ["r²SCAN relaxation in a fixed cell, 5 runs (28 atoms, 144 k-points): from 26 s (3 steps) to 46 s (5 steps) on 16 vCPUs (AMD EPYC), summing to 2.9 min.", "r²SCAN single point with band energies, 3 runs (28 atoms, 48 k-points, bands at 35 k-points): 17 to 21 s each on 16 vCPUs (AMD EPYC), summing to 57 s.", "Together these used 61 vCPU-minutes."]}}